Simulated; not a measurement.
{"formula": "Pd4Cu7Ag", "space_group": "P-1", "property": "plasma frequency and Fermi velocity", "method": {"name": "r²SCAN", "program": "The DFT code and BoltzTraP2 26.3.1", "known_error": "In our tests on 28 metals, its plasma frequencies missed the measured ones by 13% in the median and were mostly too high, most of all in the magnets Fe and FeSn, at 1.7 and 2.6 times the measured."}, "notes": ["BoltzTraP2 interpolated the bands from 15124 irreducible k-points. The sums over the Fermi surface are at 300 K, without spin–orbit coupling. The plasma frequency is Drude's, unscreened. All electrons are taken to have one mean free path λ, which isn't calculated. Correlations that make electrons heavier are left out."], "structure": {"cell": {"a": 5.248, "b": 5.761, "c": 5.985, "alpha": 73.65, "beta": 78.3, "gamma": 66.23}, "sites": [["Pd", "2i", 0.0872, 0.1819, 0.3318], ["Pd", "2i", 0.329, 0.6498, 0.3283], ["Cu", "1a", 0, 0, 0], ["Cu", "2i", 0.1727, 0.3265, 0.6748], ["Cu", "2i", 0.2447, 0.5133, 0.9905], ["Cu", "2i", 0.4053, 0.8404, 0.6596], ["Ag", "1d", 0.5, 0, 0]], "relaxed_in": "r²SCAN", "starting_structure": "a calculated one from the Alexandria database"}, "values": {"plasma_frequency_eV": 6.21, "rms_fermi_velocity_1e5_m_per_s": 7.96, "resistivity_times_mean_free_path_1e-16_ohm_m2": 10.5, "lowest_plasma_frequency_eV": 5.95, "highest_plasma_frequency_eV": 6.64, "resistivity_times_mean_free_path_along_best_axis_1e-16_ohm_m2": 9.42, "resistivity_times_mean_free_path_along_worst_axis_1e-16_ohm_m2": 11.2}, "ground_state": {"method": "r²SCAN", "program": "dft", "energy_above_hull_meV_per_atom": 44, "magnetic_order": "none"}, "notes_on_the_results": {"notes": ["The plasma frequency is 6.64 eV at 20° from [1−11], 6.01 at 3° from b and 5.95 at 8° from [10−1], with a root mean square of 6.21. On their own k-mesh, these sums have 0.31 states per eV and atom at the Fermi level.", "The resistivity times λ is 9.42 × 10⁻¹⁶ Ω m² at 16° from [1−11], 10.9 at 16° from [011] and 11.2 at 5° from [11−1], with a harmonic mean of 10.5."]}, "run_times": {"this_property": ["r²SCAN single point with band energies, 39 runs (12 atoms, 324 k-points): from 25 s (bands at 625 k-points) to 1.7 min (bands at 687 k-points) on 16 vCPUs, summing to 38 min.", "BoltzTraP2, band interpolation and Boltzmann transport, 3 runs (12 atoms, 6 bands): from 6 s (253 irreducible k-points) to 19 s (1,874 irreducible k-points) on 4 vCPUs (AMD EPYC), summing to 33 s.", "BoltzTraP2, band interpolation and Boltzmann transport, 2 runs (12 atoms, 6 bands): 73 s (5,383 irreducible k-points) and 8.7 min (15,124 irreducible k-points) on 32 vCPUs.", "Together these used 15 vCPU-hours."]}}